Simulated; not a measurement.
{"formula": "Fr2HfTe3O12", "space_group": "R-3m", "property": "electric field gradients and quadrupole couplings", "method": {"name": "r²SCAN", "program": "dft", "known_error": "In our tests on 74 crystals, 83 quadrupole couplings of various elements lay typically 10% from the measured ones, and within 25% four times in five, though small ones can be far off."}, "notes": ["The gradients are for atoms at rest. Vzz is the tensor's principal value of largest size. A coupling is the size of eQVzz/h, for the isotope's tabulated quadrupole moment Q (Stone, IAEA, INDC(NDS)-0833, 2021). A site's number counts its element's sites in the structure's order.", "Spin–orbit coupling is left out, which can move the gradients at and beside Hf and Te. In our tests it moved some heavy elements' by next to nothing, and Bi's in Bi₂Se₃ by over half.", "We haven't compared a gradient at Fr with measurement, so the known error doesn't cover it.", "The remaining notes are on the crystal's structure and ground state.", "Nearly all the compounds of Fr from which the hull is built are copies of like elements' compounds, so a missing competing phase is likelier than usual.", "The gap in r²SCAN is typically 20 to 30% too narrow, by our tests."], "structure": {"cell": {"a": 7.273, "c": 18.223}, "sites": [["Fr", "6c", 0, 0, 0.3736], ["Hf", "3a", 0, 0, 0], ["Te", "9d", 0.5, 0, 0.5], ["O", "18h", 0.1299, 0.8701, 0.1882], ["O", "18h", 0.1324, 0.8676, 0.9333]], "relaxed_in": "r²SCAN", "starting_structure": "a guess, made by putting other elements into another crystal's structure, with its cell estimated from like compounds, by learned potentials and a fit to DFT's volumes"}, "values": {"sites": {"Fr": {"Vzz_1e21_V_per_m2": -3.32, "asymmetry": 0.0}, "Hf": {"Vzz_1e21_V_per_m2": -15.5, "asymmetry": 0.0, "isotope": "177Hf", "quadrupole_coupling_size_MHz": 1263, "highest_NQR_line_MHz": 271}, "Te": {"Vzz_1e21_V_per_m2": -18.1, "asymmetry": 0.31}, "O1": {"Vzz_1e21_V_per_m2": 14.7, "asymmetry": 0.51, "Vzz_axis": "at right angles to c", "isotope": "17O", "quadrupole_coupling_size_MHz": 9.09, "highest_NQR_line_MHz": 2.61}, "O2": {"Vzz_1e21_V_per_m2": 13.3, "asymmetry": 0.03, "Vzz_axis": "towards a neighbouring Te", "isotope": "17O", "quadrupole_coupling_size_MHz": 8.21, "highest_NQR_line_MHz": 2.46}}}, "ground_state": {"method": "r²SCAN", "program": "dft", "energy_above_hull_meV_per_atom": 0, "magnetic_order": "none"}, "notes_on_the_results": {"notes": ["By Löwdin's projections, O1's p orbital along the axis of Vzz holds 1.45 electrons, and the two across it 1.83 each on average; O2's p orbital along the axis of Vzz holds 1.47 electrons, and the two across it 1.81 each on average. These counts move charge from anions to cations, so they compare only between sites with like neighbours, and to about 0.03 electron. In our tests such counts followed large changes of a gradient, but not always those of about 10%."]}, "run_times": {"this_property": ["r²SCAN single point with electric field gradients (18 atoms, 5×5×5 k-mesh): 17 s on 4 vCPUs (AMD EPYC).", "r²SCAN single point (18 atoms, 5×5×5 k-mesh): 15 s on 4 vCPUs (AMD EPYC).", "Together these used 2.1 vCPU-minutes."]}}